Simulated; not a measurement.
{"formula": "KThF5", "space_group": "C2/c", "property": "refractive index and optical absorption", "method": {"name": "r²SCAN by independent particles, moved to HSE06's gap, without excitons, local fields, phonons or spin–orbit coupling", "program": "dft", "known_error": "In our tests on 54 crystals with direct gaps over 1.2 eV, it missed the refractive index measured below the gap by 3% on average, while Abbe numbers were about a quarter too high, and absorption near the edge was often only half the measured."}, "notes": ["The onsets rest on HSE06's gap, which is too narrow in such halides, and leave out excitons, which lower a real edge and so take back part of that error. In our tests on five, that gap lay from 1.5 eV under the measured edge of absorption to 0.3 above it.", "Coordinates of k are in the reciprocal axes of the conventional cell.", "The remaining notes are on the crystal's structure and ground state.", "The gap of a halide in r²SCAN is typically 25 to 35% too narrow, by our tests.", "With spin–orbit coupling a gap in r²SCAN is usually too narrow, so it needn't be nearer the real one than the gap without."], "caution": "Some of these results are doubtful; see the notes after them.", "structure": {"cell": {"a": 4.555, "b": 16.804, "c": 6.051, "beta": 93.05}, "sites": [["K", "4e", 0, 0.1821, 0.25], ["Th", "4e", 0, 0.4211, 0.25], ["F", "4e", 0, 0.8847, 0.25], ["F", "8f", 0.0125, 0.3207, 0.0111], ["F", "8f", 0.2316, 0.4682, 0.5927]], "relaxed_in": "r²SCAN", "starting_structure": "a calculated one from the Alexandria database"}, "values": {"refractive_index_at_long_wavelengths": 1.48, "electronic_permittivity": 2.2, "refractive_index_at_589_nm": 1.49, "refractive_index_at_589_nm_by_polarisation": {"at 15° from a": 1.48, "at 18° from c": 1.49, "along b": 1.5}, "birefringence_at_long_wavelengths": 0.024, "birefringence_at_589_nm": 0.024, "abbe_number": 98, "onset_of_direct_absorption_at_1_per_μm_eV": 9.37, "onset_above_band_gap_eV": 0.15, "onset_of_direct_absorption_at_10_per_μm_eV": 9.78, "direct_absorption_at_589_nm_per_μm": 0, "efficiency_of_an_ideal_solar_cell_0.5_μm_thick_by_direct_absorption_percent": 0.0}, "measured": ["Measured on KThF5 (phase not stated): refractive index 1.475 (at 589 nm, middle principal value).", "Measured on KThF5 (phase not stated): refractive index 1.47 (at 589 nm, least principal value)."], "ground_state": {"method": "r²SCAN", "program": "dft", "energy_above_hull_meV_per_atom": 34, "magnetic_order": "none"}, "notes_on_the_results": {"notes": ["Every transition is moved up by 1.94 eV, which makes the least direct gap 9.37 eV, as in HSE06. The band gap in HSE06 is 9.22 eV, and without phonons nothing is absorbed between the two.", "The transition across r²SCAN's least direct gap, at a point near k = (0.4, 0, 0.17), is weak: its Kane energy 2|p|²/m is 0.11 eV, as a mean over polarisations. The first transition at that point whose mean Kane energy is 1 eV or more lies 2.60 eV higher.", "Some polarisation reaches 1 per μm at 9.37 eV, and at 9.57 eV all of them do, a spread of 0.20 eV. The first polarisation lies perpendicular to the ab plane and the last at 14° from a, 73° apart.", "Up to 16 eV, the mean ε₂, smoothed by 0.1 eV, has peaks of 1.9 at 10.3 eV, 1.7 at 11.4 eV, 2.1 at 12.5 eV and 2.4 at 14.9 eV.", "Spin–orbit coupling, which is left out, narrows the least direct gap by 0.17 eV, and may move the onsets by as much."]}, "run_times": {"this_property": ["HSE06 single point with band energies (14 atoms, 36 k-points, bands at 5 k-points): 18 s on 16 vCPUs (Intel Xeon).", "r²SCAN single point with independent-particle optics (14 atoms, 72 k-points, 135 bands, k·p interpolation between the k-points): 71 s on 4 vCPUs (Intel Xeon).", "r²SCAN single point with independent-particle optics (14 atoms, 72 k-points, 1 k-point for the optics, 59 empty bands): 26 s on 4 vCPUs (Intel Xeon).", "Together these used 11 vCPU-minutes."]}}